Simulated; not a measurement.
{"formula": "Tl2Ba2CaCu2O8", "space_group": "I4/mmm", "property": "sound speeds, the Debye temperature, and rough estimates of the thermal conductivity", "method": {"name": "Christoffel's equation for sound, starting from the crystal as relaxed in r²SCAN", "program": "dft", "run_in": "r²SCAN", "by_quantity": ["Debye temperature, longitudinal speed of sound, transverse speed of sound: r²SCAN, from the elastic constants"], "in_general": "The elastic constants, from strained cells in the ground state's own method, give the speeds and the Debye temperature. Cahill's model gives the conductivity of a glass, and Slack's formula a rough one for the crystal, with no scattering calculated and the anharmonicity guessed from Poisson's ratio. In our test on 51 measured crystals, with r²SCAN's elastic constants, Slack's was typically off by a factor of 2.6, either way. The ground state's own program gives the stresses. Our own scripts fit the elastic constants to them, and apply the published formulas.", "caveats": ["The ground state's runs didn't search the filling of the open d or f shell, so a state of lower energy, perhaps with a gap, may have been missed."]}, "values": {"longitudinal_sound_speed_of_a_polycrystal_in_km/s": 4.67, "shear_sound_speed_of_a_polycrystal_in_km/s": 2.6, "Debye_mean_of_the_sound_speeds_in_km/s": 2.88, "highest_sound_speed_in_any_direction_in_km/s": 5.07, "lowest_sound_speed_in_any_direction_in_km/s": 2.36, "acoustic_impedance_of_a_polycrystal_in_MRayl": 34.2, "Debye_temperature_from_the_elastic_constants_in_K": 350, "least_lattice_thermal_conductivity_at_300_K_by_Cahill's_model_in_W/(m_K)": 0.83, "lattice_thermal_conductivity_at_300_K_by_Slack's_formula_in_W/(m_K)": null}, "structure": {"cell": {"a": 3.846, "c": 29.985}, "sites": [["Tl", "4e", 0, 0, 0.2878], ["Ba", "4e", 0, 0, 0.1166], ["Ca", "2a", 0, 0, 0], ["Cu", "4e", 0, 0, 0.4496], ["O", "4e", 0, 0, 0.2195], ["O", "4e", 0, 0, 0.3545], ["O", "8g", 0, 0.5, 0.0519]], "relaxed_in": "r²SCAN", "starting_structure": "a calculated one from the Materials Project"}, "notes_on_the_results": {"notes": ["Sound, from the elastic constants by the DFT code's r²SCAN: in a polycrystal 4.67 km/s lengthwise and 2.60 in shear, from a bulk modulus of 93.6 GPa, a shear modulus of 49.6 GPa and a density of 7.33 g/cm³. Its acoustic impedance is 34.2 MRayl.", "The three waves' speeds in km/s are 4.87, 3.02 and 2.36 along a; 4.42, 2.36 and 2.36 along c. Over all directions they range from 2.36 to 5.07.", "Debye temperature: 350 K, from a mean speed of 2.88 km/s, which is over the single crystal's directions and weights the slowest waves most.", "Cahill's model gives 0.83 W/(m K) at 300 K for the conductivity that its lattice would have as a glass, which is roughly the least that it could have.", "In r²SCAN it is a metal, whose electrons carry and scatter heat, so Slack's estimate is left out."]}, "run_times": {"this_calculation": ["r²SCAN relaxation in a fixed cell for the elastic constants, 7 runs (30 atoms, 9×9×9 k-mesh, spin-polarised): from 6.8 min to 30 min (both of those: 7 steps) on 16 vCPUs, summing to 2.5 h."]}}